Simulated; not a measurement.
{"series": "Capture at the levels of Co_Al in wurtzite AlN", "what_changes": "the charge", "about": "These values are gathered from the members' own records, and the series may have further members that aren't given here. A pair of members is compared in the methods that have both. The methods disagree on it if two put it in opposite orders, each by more than any stated margin, and it's otherwise too close to tell if one is within that margin. Signs are counted likewise. A percentage is null where the mean size is within the margin. Agreement between methods doesn't show that they're right.", "quantities": [{"quantity": "the level above the valence band, in eV", "methods_and_checks": ["DFT, in supercells of 120 to 224 sites, with the screened hybrid HSE06, r²SCAN with 1/ε∞ of exact exchange (DD-r²SCAN), the middle-range hybrid HISS and plain r²SCAN. Each has its own band edges and its own curves, along the line between the two charges' minima. A small v is a vacancy. HSE06's levels passed their lab check, missing 55 measured ones, mostly in Si, Ge and GaN, by 0.13 eV on average (10% of the gap), while HISS's and r²SCAN's failed it. HSE06's differences within a host missed by 0.14 eV, nearly their own mean size, its only three in oxides were about 0.4 eV too shallow, and no gate oxide or silicon nitride was checked."], "members": [{"member": "(+1/0)", "HSE06": 0.56, "DD-r²SCAN": 0.97, "HISS": 0.62, "r²SCAN": 0.55}, {"member": "(0/-1)", "HSE06": 2.1, "DD-r²SCAN": 2.5, "HISS": 2.25, "r²SCAN": 1.86}, {"member": "(-1/-2)", "HSE06": 5.53, "DD-r²SCAN": 6.2, "HISS": 6.07, "r²SCAN": 4.73}], "agreement": {"margin": 0.03, "all methods": {"on_each_member's_sign": {"agree": 3, "disagree": 0}, "on_each_pair's_order": {"agree": 3, "disagree": 0}}, "DD-r²SCAN against HSE06": {"on_each_member's_sign": {"agree": 3, "disagree": 0}, "on_each_pair's_order": {"agree": 3, "disagree": 0}, "mean_difference": 0.493, "mean_absolute_difference_as_percent_of_the_mean_size": 18.1, "mean_absolute_difference_in_changes_between_members_as_percent_of_their_mean_size": 5.4}, "HISS against HSE06": {"on_each_member's_sign": {"agree": 3, "disagree": 0}, "on_each_pair's_order": {"agree": 3, "disagree": 0}, "mean_difference": 0.25, "mean_absolute_difference_as_percent_of_the_mean_size": 9.2, "mean_absolute_difference_in_changes_between_members_as_percent_of_their_mean_size": 9.7}, "r²SCAN against HSE06": {"on_each_member's_sign": {"agree": 3, "disagree": 0}, "on_each_pair's_order": {"agree": 3, "disagree": 0}, "mean_difference": -0.35, "mean_absolute_difference_as_percent_of_the_mean_size": 12.8, "mean_absolute_difference_in_changes_between_members_as_percent_of_their_mean_size": 15.9}}}, {"quantity": "the mean of the two charges' relaxation energies, in eV", "methods_and_checks": ["DFT, in supercells of 120 to 224 sites, with the screened hybrid HSE06, r²SCAN with 1/ε∞ of exact exchange (DD-r²SCAN), the middle-range hybrid HISS and plain r²SCAN. Each has its own band edges and its own curves, along the line between the two charges' minima. A small v is a vacancy. These missed their lab check: 20 in HSE06, mostly in GaN, were too large by 0.17 eV on average (53% of their mean), as an offset and not a factor, though changes within a host were good to 28%."], "members": [{"member": "(+1/0)", "HSE06": 0.54, "DD-r²SCAN": 0.56, "HISS": 0.56, "r²SCAN": 0.5}, {"member": "(0/-1)", "HSE06": 0.66, "DD-r²SCAN": 0.7, "HISS": 0.73, "r²SCAN": 0.58}, {"member": "(-1/-2)", "HSE06": 0.65, "DD-r²SCAN": 0.68, "HISS": 0.71, "r²SCAN": 0.63}], "agreement": {"margin": 0.03, "all methods": {"on_each_member's_sign": {"agree": 3, "disagree": 0}, "on_each_pair's_order": {"agree": 2, "disagree": 0}}, "DD-r²SCAN against HSE06": {"on_each_member's_sign": {"agree": 3, "disagree": 0}, "on_each_pair's_order": {"agree": 2, "disagree": 0}, "mean_difference": 0.03, "mean_absolute_difference_as_percent_of_the_mean_size": 4.9, "mean_absolute_difference_in_changes_between_members_as_percent_of_their_mean_size": 16.7}, "HISS against HSE06": {"on_each_member's_sign": {"agree": 3, "disagree": 0}, "on_each_pair's_order": {"agree": 2, "disagree": 0}, "mean_difference": 0.05, "mean_absolute_difference_as_percent_of_the_mean_size": 8.1, "mean_absolute_difference_in_changes_between_members_as_percent_of_their_mean_size": 41.7}, "r²SCAN against HSE06": {"on_each_member's_sign": {"agree": 3, "disagree": 0}, "on_each_pair's_order": {"agree": 2, "disagree": 0}, "mean_difference": -0.0467, "mean_absolute_difference_as_percent_of_the_mean_size": 7.6, "mean_absolute_difference_in_changes_between_members_as_percent_of_their_mean_size": 50.0}}}, {"quantity": "the classical barrier to capturing a hole, in eV, where the level is in the gap and the curves give one under 2.5", "methods_and_checks": ["DFT, in supercells of 120 to 224 sites, with the screened hybrid HSE06, r²SCAN with 1/ε∞ of exact exchange (DD-r²SCAN), the middle-range hybrid HISS and plain r²SCAN. Each has its own band edges and its own curves, along the line between the two charges' minima. A small v is a vacancy. These missed their lab check: half of 16 in HSE06 were 0.12 to 2.3 eV where the measured activation energy is under 0.09, so a high one doesn't show that the real capture is slow."], "members": [{"member": "(+1/0)", "HSE06": 0.0, "DD-r²SCAN": 0.09, "HISS": 0.0, "r²SCAN": 0.0}, {"member": "(0/-1)", "note": "HSE06's, DD-r²SCAN's and HISS's rest on an extended curve."}, {"member": "(-1/-2)", "note": "HSE06's is over 2.5."}]}]}